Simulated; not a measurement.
{"formula": "Mg5Rh2AgIn2", "space_group": "P4/mbm", "property": "optical response and colour of a metal", "method": {"name": "r²SCAN", "program": "dft", "known_error": "In our tests on 21 metals, its reflectance near 633 nm missed the measured one by 4 percentage points in the median, but by 19 to 28 in copper, TiN and AuAl₂, and in an earlier test by 38 in VN."}, "notes": ["The spectrum is that of independent particles, without local fields or spin–orbit coupling. The free electrons' damping isn't calculated, but taken as 0.1 eV. The transitions between bands are smeared by 0.1 eV, and their lifetimes, which would smooth peaks and dips, are left out.", "A reflectance is a flat surface's at normal incidence, and the colour is that of its mirror reflection in daylight. They and ε are means over polarisations. The film is free-standing and has that mean ε, and the sunlight is AM1.5G. The sphere is far smaller than the wavelength, and a value for a range is a mean over photon energy.", "The lowest plasmon is taken as the first energy at which ε₁ rises through zero with an ε₂ under 2, or under 5 if that zero is sharp. The strongest peak of energy loss can lie far higher. Over 8 eV ε₁ often grazes zero, so the plasmon can be many eV wide, and another zero could have counted. Its energy hasn't been tested against measurement."], "values": {"unscreened_plasma_energy_of_free_electrons_eV": 4.32, "least_unscreened_plasma_energy_over_polarisations_eV": 3.24, "polarisation_of_plasmon_and_onset": "along c", "lowest_plasmon_eV": 12.25, "interband_onset_eV": null, "reflectance_percent": {"450 nm": 59, "550 nm": 65, "633 nm": 69, "650 nm": 69}, "permittivity_at_633_nm": {"ε1": -13, "ε2": 19}, "interband_ε2": {"0.5 eV": 83, "0.75 eV": 63, "1 eV": 56, "1.25 eV": 33, "1.5 eV": 23, "2 eV": 18, "3 eV": 11, "5 eV": 3.8}, "plasmonic_quality_−ε1/ε2_at_633_nm": 0.67, "colour_CIELAB": {"L*": 85, "a*": 3, "b*": 5, "C*": 6}, "sunlight_absorbed_by_an_opaque_piece_percent": 31, "daylight_through_a_10_nm_film_percent": 27, "width_of_hyperbolic_range_eV": 0.0, "absorption_of_a_small_sphere_in_water_um2_per_um3": {"400 to 700 nm": 18, "700 to 1350 nm": 3.8}, "mean_interband_ε2_from_800_to_2500_nm": 49}, "structure": {"cell": {"a": 9.579, "c": 4.108}, "sites": [["Mg", "2c", 0, 0.5, 0.5], ["Mg", "8j", 0.0791, 0.2049, 0.5], ["Rh", "4g", 0.3796, 0.8796, 0], ["Ag", "2a", 0, 0, 0], ["In", "4g", 0.1716, 0.6716, 0]], "relaxed_in": "r²SCAN", "starting_structure": "a calculated one from the Alexandria database"}, "ground_state": {"method": "r²SCAN", "program": "dft", "energy_above_hull_meV_per_atom": 81, "magnetic_order": "none"}, "notes_on_the_results": {"notes": ["The free electrons' plasma energy is 4.32 eV (3.2 across c and 5.9 along c). The plasmon is given for light polarised along c, where the crystal conducts best. With the transitions between bands, the lowest plasmon lies at 12.25 eV, where that polarisation's ε₁ rises through zero and ε₂, with the free electrons' part, is 0.90.", "For light polarised along c, the ε₂ of the transitions between bands is already over 1 at 0.3 eV, the lowest energy that is looked at, so no onset is given. A clear window, in which it stays under 1 just above the plasmon, is looked for only where the plasmon lies under 5 eV.", "At 633 nm, by axis, ε is −11 + 21i across c and −17 + 15i along c. Depending on the polarisation, it reflects 66% across c and 76% along c, a contrast of 10 points.", "The absorption of a small sphere of it in water has no strong, clear peak between 0.5 and 5 eV, but rises to 138 μm² per μm³ by 5 eV. The sphere's plasmon needs ε₁ near −3.5 and a small ε₂.", "From 0.61 eV to 0.91 eV, ε₁ is negative for one polarisation and positive for another. But to count as hyperbolic it has to be larger in size than ε₂ in both, and no such range is 0.05 eV wide. Within that stretch it comes nearest at 0.76 eV, where ε is 9.4 + 67i across c and −82 + 68i along c."]}, "run_times": {"this_property": ["r²SCAN single point with independent-particle optics (20 atoms, 192 k-points, 96-point k-mesh for the optics, 263 bands, k·p interpolation between the k-points): 6.6 min on 4 vCPUs (Intel Xeon)."]}}